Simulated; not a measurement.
{"formula": "RbPuSn2Br8", "space_group": "P-1", "property": "Mössbauer parameters", "of": {"nucleus": "119Sn"}, "method": {"name": "r²SCAN", "program": "dft", "known_error": "In our tests its isomer shifts missed 27 measured ones by 0.12 mm/s on average, and its splittings were typically a quarter off, and too large for tin(II)."}, "notes": ["The parameters are for atoms at rest. Velocities are for the γ ray of 23.87 keV. They are calculated without the U, on the structure and in the magnetic order that r²SCAN+U gave. The splitting has the sign of eQVzz, for the excited level's tabulated quadrupole moment Q of −132 mb (Stone, IAEA, INDC(NDS)-0833, 2021).", "The hyperfine field rests on the calculated magnetic order, leaves out its orbital and dipolar parts, and isn't given as a value. At Sb in Pd₂MnSb it was 15% too large (Phys. Rev. C 13, OSTI 7362589).", "The isomer shift is against CaSnO₃ or SnO₂, from the density at the nucleus by a straight line that is fitted to the measured shifts of 27 sites. How well it ranks similar crystals hasn't been tested.", "Spin–orbit coupling is left out, which can move the gradients at and beside Pu and Sn. In our tests it moved some heavy elements' by next to nothing, and Bi's in Bi₂Se₃ by over half.", "The gradients are those of the magnetic state, whose order, uneven filling of the orbitals or slight distortion can give a site a gradient or an asymmetry that the structure's symmetry forbids.", "The remaining notes are on the crystal's structure and ground state.", "r²SCAN+U can choose the wrong magnetic order, or give one to a crystal that really has none."], "caution": "The crystal's structure or ground state is in some doubt; see the notes after the results.", "values": {"sites": {"Sn": {"isomer_shift_mm_per_s": 3.92, "quadrupole_splitting_mm_per_s": 1.06, "Vzz_1e21_V_per_m2": -12.7, "asymmetry": 0.2, "Vzz_axis": "at 16° to its shortest bond (to Br)", "contact_hyperfine_field_T": null}}}, "structure": {"cell": {"a": 6.663, "b": 7.273, "c": 9.606, "alpha": 84.83, "beta": 87.84, "gamma": 88.56}, "sites": [["Rb", "1a", 0, 0, 0], ["Pu", "1b", 0, 0, 0.5], ["Sn", "2i", 0.4988, 0.4865, 0.2492], ["Br", "2i", 0.2418, 0.332, 0.467], ["Br", "2i", 0.2376, 0.8303, 0.2881], ["Br", "2i", 0.2677, 0.8655, 0.7184], ["Br", "2i", 0.2589, 0.3835, 0.055]], "relaxed_in": "r²SCAN+U (U = 1 eV on Pu)", "starting_structure": "a calculated one from the Alexandria database"}, "ground_state": {"method": "r²SCAN+U", "program": "dft", "energy_above_hull_meV_per_atom": 48, "magnetic_order": "ferromagnetic", "kind_of_order_is_decided_in_this_method": false}, "notes_on_the_results": {"notes": ["At Sn the calculation gives a contact hyperfine field of −3.6 T, counted as positive along the crystal's net spin moment.", "By Löwdin's projections, Sn's valence shell holds 1.91 s and 1.44 p electrons, of which the p orbital along the axis of Vzz holds 0.53 electrons, and the two across it 0.45 each on average. These counts move charge from anions to cations, so they compare only between sites with like neighbours, and to about 0.03 electron. In our tests an imbalance of under 0.2 electron followed the gradient poorly. In a few test crystals an s electron was worth about +3.6 mm/s of shift, and a p electron −0.4.", "The remaining notes are on the crystal's structure and ground state.", "The ground state's moments on plutonium are the spins alone, without the orbital moments that spin–orbit coupling brings. The real moments on plutonium, and their order, may be quite different, or they may vanish.", "The magnetic order is undecided, since the lowest states are too close to rank with confidence.", "The electrons with a U may settle in several states, and this is the lowest that a search found in this cell."]}, "run_times": {"this_property": ["r²SCAN single point (12 atoms, 24 k-points, spin-polarised): 94 s on 4 vCPUs (Intel Xeon).", "r²SCAN single point, 2 runs (12 atoms, 90 k-points, spin-polarised): 81 to 83 s each on 16 vCPUs (Intel Xeon).", "r²SCAN single point with electric field gradients (12 atoms, 90 k-points, spin-polarised): 54 s on 16 vCPUs (Intel Xeon).", "Together these used 64 vCPU-minutes."]}}